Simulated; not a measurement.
{"formula": "Yb2Au2Pb", "space_group": "P4/mbm", "property": "orbital make-up of the electronic states", "method": {"name": "r²SCAN, with Löwdin's projections of the states", "program": "our DFT code", "known_error": "In our tests on 61 crystals, our DFT code and VASP agreed within 0.05 eV on a centre and 1 point on a share nine times in ten, but another choice of orbitals often changes a share by 10 to 60% of itself, and typically moves a centre by 0.1 eV, or by 0.3 for an early metal's d and 0.7 for a metal's p."}, "notes": ["Our DFT code projects the states on free atoms' orbitals, made orthogonal by Löwdin's method, and our own script averages over energy, so counts and shares are approximate.", "A shell's centre is the mean energy of the middle 80% of its filled states, over all its element's atoms, and its marks are the means around their 10% and 90% points. Its count includes its share of the bonds, so a formally empty shell has one too.", "Energies are from the Fermi level, and states are counted down to −12 eV, or −17 for Yb 5d, Pb 6s and Pb 6p. A shell may have gaps between its marks, so its centre is a mean and needn't be a level. Weight in a distant band can pull a mark far out, and the centre too.", "Densities of states are of both spins, and are converged to about 5%, except beside narrow peaks and in dips. Those at the Fermi level are averaged over about 0.1 eV, so beside a steep edge they take in its tail.", "The rest of the states lies in shells that aren't named, such as most elements' outer s, or in no orbital, as between the atoms. Most metals' empty p shells aren't projected on, so their neighbours' counts and shares take in part of that weight.", "The d shell of Yb is wide enough to take in part of the neighbours' states, so its weight in the filled states and at the Fermi level can be too high.", "These states are calculated without spin–orbit coupling, which would split Au 5d, Pb 6p and Yb 4f.", "The remaining notes are on the crystal's structure and ground state.", "A measured crystal that otherwise matches it is reported with a distortion to a lower symmetry, which the calculated one lacks.", "r²SCAN binds trivalent Yb too weakly, by about 0.6 eV for each Yb atom beyond its usual error, and divalent YbCl₂ by 0.4, in our tests against measurement. It also puts Yb's filled 4f levels too high, which narrows the gap of a compound of divalent Yb or closes it."], "structure": {"cell": {"a": 8.059, "c": 3.712}, "sites": [["Yb", "4g", 0.1728, 0.6728, 0], ["Au", "4h", 0.3765, 0.8765, 0.5], ["Pb", "2b", 0, 0, 0.5]], "relaxed_in": "r²SCAN", "starting_structure": "a calculated one from the Materials Project"}, "values": {"filled_shells": {"Yb 5d": {"electrons_per_atom": 1.9, "centre_eV": -3.42, "lower_mark_eV": -7.8, "upper_mark_eV": -0.5}, "Yb 4f": {"electrons_per_atom": 13.7, "centre_eV": -0.3, "lower_mark_eV": -0.4, "upper_mark_eV": -0.2}, "Au 5d": {"electrons_per_atom": 9.6, "centre_eV": -4.95, "lower_mark_eV": -5.8, "upper_mark_eV": -4.0}, "Pb 6s": {"electrons_per_atom": 1.5, "centre_eV": -8.61, "lower_mark_eV": -9.8, "upper_mark_eV": -3.5}, "Pb 6p": {"electrons_per_atom": 2.7, "centre_eV": -2.33, "lower_mark_eV": -5.5, "upper_mark_eV": -0.5}}, "states_at_the_fermi_level_per_eV_per_atom": 0.81, "mean_states_per_eV_per_atom_in_ranges_from_the_fermi_level": {"−1.5 to 0 eV": 4.07, "−0.3 to 0 eV": null, "0 to 0.3 eV": 0.6, "0 to 1.5 eV": 0.49}, "shares_at_the_fermi_level_percent": {"Yb 4f": 56, "Yb 5d": 18, "Pb 6p": 13, "Au 5d": 3, "Pb 6s": 1, "the rest": 10}, "states_at_the_fermi_level_per_eV_per_atom_of_its_element": {"Yb 5d": 0.37, "Yb 4f": 1.12, "Au 5d": 0.052, "Pb 6s": 0.038, "Pb 6p": 0.51}}, "ground_state": {"method": "r²SCAN", "program": "our DFT code", "energy_above_hull_meV_per_atom": 0, "magnetic_order": "none"}, "notes_on_the_results": {"notes": ["No value is given for the mean density of states from −0.3 to 0 eV, since the k-mesh may be too coarse for it.", "Within 1.5 eV of the Fermi level the density of states, per eV and atom and averaged over about 0.1 eV, is highest (25.14) at −0.30 eV. It stays above half of that from −0.38 to −0.18 eV. Within 1.5 eV of the Fermi level it is lowest (0.34) at the lower end of that range."]}, "run_times": {"this_property": ["Our DFT code, r²SCAN single point with density of states (10 atoms, 250 k-points, 1,152-point k-mesh for the density of states): 27 s on 16 vCPUs (AMD EPYC)."]}}